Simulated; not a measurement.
{"formula": "C12H16FeN2O8", "space_group": "C2/m", "property": "electric field gradients and quadrupole couplings", "method": {"name": "r²SCAN+rVV10", "program": "dft", "known_error": "In our tests on 74 crystals, none a known magnet or with a U, 83 quadrupole couplings lay typically 10% from the measured ones, but small ones can be far off, and in four salts with nearly degenerate d orbitals Fe's Mössbauer splittings were mostly 1.6 to 3 times too large."}, "notes": ["The gradients are for atoms at rest. Vzz is the tensor's principal value of largest size. A coupling is the size of eQVzz/h, for the isotope's tabulated quadrupole moment Q (Stone, IAEA, INDC(NDS)-0833, 2021). A site's number counts its element's sites in the structure's order.", "The gradients are those of the magnetic state, whose order, uneven filling of the orbitals or slight distortion can give a site a gradient or an asymmetry that the structure's symmetry forbids. Where it makes a site's atoms differ, the largest is given. An NQR line leaves out the hyperfine field of that order, which would split it.", "Our tests had no ²H, and no ¹⁴N in a molecule. Where water or a CH₃, NH₃ or NH₄ group turns, a measured coupling is an average, and can be far smaller.", "The remaining notes are on the crystal's structure and ground state.", "Without a U, the gap in r²SCAN+rVV10 of a compound with moments on an open d shell can be several times too narrow.", "r²SCAN+rVV10 can choose the wrong magnetic order, or give one to a crystal that really has none."], "caution": "Some of these results are doubtful; see the notes after them.", "values": {"sites": {"N": {"Vzz_1e21_V_per_m2": -7.16, "asymmetry": 0.16, "Vzz_axis": "at 58° to its shortest bond (to C)", "isotope": "14N", "quadrupole_coupling_size_MHz": 3.54, "highest_NQR_line_MHz": 2.8}, "H1": {"Vzz_1e21_V_per_m2": 2.76, "asymmetry": 0.06, "isotope": "2H", "quadrupole_coupling_size_MHz": 0.19, "highest_NQR_line_MHz": 0.146}, "H2": {"Vzz_1e21_V_per_m2": 2.7, "asymmetry": 0.08, "isotope": "2H", "quadrupole_coupling_size_MHz": 0.187, "highest_NQR_line_MHz": 0.144}, "H3": {"Vzz_1e21_V_per_m2": 2.77, "asymmetry": 0.05, "isotope": "2H", "quadrupole_coupling_size_MHz": 0.192, "highest_NQR_line_MHz": 0.146}, "H4": {"Vzz_1e21_V_per_m2": 2.89, "asymmetry": 0.07, "isotope": "2H", "quadrupole_coupling_size_MHz": 0.2, "highest_NQR_line_MHz": 0.153}, "H5": {"Vzz_1e21_V_per_m2": 3.15, "asymmetry": 0.13, "isotope": "2H", "quadrupole_coupling_size_MHz": 0.218, "highest_NQR_line_MHz": 0.17}, "H6": {"Vzz_1e21_V_per_m2": 3.28, "asymmetry": 0.1, "isotope": "2H", "quadrupole_coupling_size_MHz": 0.227, "highest_NQR_line_MHz": 0.175}, "Fe": {"Vzz_1e21_V_per_m2": 18.8, "asymmetry": 0.37}, "C1": {"Vzz_1e21_V_per_m2": 3.37, "asymmetry": 0.74}, "C2": {"Vzz_1e21_V_per_m2": 3.9, "asymmetry": 0.29}, "C3": {"Vzz_1e21_V_per_m2": 2.44, "asymmetry": 0.38}, "C4": {"Vzz_1e21_V_per_m2": 2.92, "asymmetry": 0.83}, "C5": {"Vzz_1e21_V_per_m2": 4.14, "asymmetry": 0.1}, "C6": {"Vzz_1e21_V_per_m2": 2.88, "asymmetry": 0.1}, "O1": {"Vzz_1e21_V_per_m2": -13.5, "asymmetry": 0.49, "isotope": "17O", "quadrupole_coupling_size_MHz": 8.34, "highest_NQR_line_MHz": 2.4}, "O2": {"Vzz_1e21_V_per_m2": -14.3, "asymmetry": 0.49, "isotope": "17O", "quadrupole_coupling_size_MHz": 8.83, "highest_NQR_line_MHz": 2.54}, "O3": {"Vzz_1e21_V_per_m2": -12.2, "asymmetry": 0.79, "isotope": "17O", "quadrupole_coupling_size_MHz": 7.54, "highest_NQR_line_MHz": 2.06}}}, "structure": {"cell": {"a": 13.939, "b": 6.61, "c": 8.437, "beta": 117.49}, "sites": [["N", "4i", 0.1492, 0, 0.2395], ["H", "4i", 0.07, 0, 0.3959], ["H", "4i", 0.2451, 0, 0.111], ["H", "4i", 0.4154, 0, 0.6861], ["H", "4i", 0.418, 0, 0.3873], ["H", "8j", 0.0985, 0.1625, 0.827], ["H", "8j", 0.1095, 0.3194, 0.9781], ["Fe", "2a", 0, 0, 0], ["C", "4i", 0.1482, 0, 0.3973], ["C", "4i", 0.2313, 0, 0.7287], ["C", "4i", 0.2417, 0, 0.5601], ["C", "4i", 0.2462, 0, 0.2407], ["C", "4i", 0.3417, 0, 0.5605], ["C", "4i", 0.3431, 0, 0.3967], ["O", "4i", 0.1365, 0, 0.712], ["O", "4i", 0.3163, 0, 0.876], ["O", "8j", 0.06, 0.224, 0.888]], "relaxed_in": "r²SCAN+rVV10", "starting_structure": "a measured one from the Crystallography Open Database"}, "ground_state": {"method": "r²SCAN+rVV10", "program": "dft", "energy_above_hull_meV_per_atom": 152, "magnetic_order": "antiferromagnetic", "kind_of_order_is_decided_in_this_method": false}, "notes_on_the_results": {"notes": ["Where the asymmetry is near 1, Vzz's sign and axis say little.", "The remaining notes are on the crystal's structure and ground state.", "Its volume ends 7% smaller than in the measured structure from which it began. The calculation leaves out thermal and zero-point expansion.", "The magnetic order is undecided, since the lowest states are too close to rank with confidence.", "The gap depends on the order: in r²SCAN+rVV10 and on the same k-points, another state, with a net moment of 4.0 μB per formula unit, has a gap that is 0.10 eV narrower."]}, "run_times": {"this_property": ["r²SCAN+rVV10 single point with electric field gradients, 3 runs (78 atoms, 64 k-points, spin-polarised): 73 s to 1.8 min each on 16 vCPUs (AMD EPYC), summing to 4.8 min.", "r²SCAN+rVV10 single point (78 atoms, 64 k-points, spin-polarised): 2.0 min on 16 vCPUs (AMD EPYC).", "Together these used 1.8 vCPU-hours."]}}